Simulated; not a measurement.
{"formula": "Sc5ZrIn3", "space_group": "P6_3/mcm", "property": "orbital make-up of the electronic states", "method": {"name": "r²SCAN, with Löwdin's projections of the states", "program": "our DFT code", "known_error": "In our tests on 61 crystals, our DFT code and VASP agreed within 0.05 eV on a centre and 1 point on a share nine times in ten, but another choice of orbitals often changes a share by 10 to 60% of itself, and typically moves a centre by 0.1 eV, or by 0.3 for an early metal's d and 0.7 for a metal's p."}, "notes": ["Our DFT code projects the states on free atoms' orbitals, made orthogonal by Löwdin's method, and our own script averages over energy, so counts and shares are approximate.", "A shell's centre is the mean energy of the middle 80% of its filled states, over all its element's atoms, and its marks are the means around their 10% and 90% points. Its count includes its share of the bonds, so a formally empty shell has one too.", "Energies are from the Fermi level, and states are counted down to −17 eV. A shell may have gaps between its marks, so its centre is a mean and needn't be a level. Weight in a distant band can pull a mark far out, and the centre too.", "Densities of states are of both spins, and are converged to about 5%, except beside narrow peaks and in dips. Those at the Fermi level are averaged over about 0.1 eV, so beside a steep edge they take in its tail.", "The rest of the states lies in shells that aren't named, such as most elements' outer s, or in no orbital, as between the atoms. Most metals' empty p shells aren't projected on, so their neighbours' counts and shares take in part of that weight.", "The d shell of Sc is wide enough to take in part of the neighbours' states, so its weight in the filled states and at the Fermi level can be too high.", "These states are calculated without spin–orbit coupling, which would split In 5p.", "The remaining notes are on the crystal's structure and ground state.", "r²SCAN can give a metal moments that are too large, or that the real one lacks, and can choose the wrong order."], "values": {"filled_shells": {"Sc 3d": {"electrons_per_atom": 1.8, "centre_eV": -1.31, "lower_mark_eV": -4.1, "upper_mark_eV": -0.2}, "Zr 4d": {"electrons_per_atom": 3.1, "centre_eV": -1.29, "lower_mark_eV": -3.6, "upper_mark_eV": -0.5}, "In 5s": {"electrons_per_atom": 1.2, "centre_eV": -5.92, "lower_mark_eV": -7.0, "upper_mark_eV": -3.8}, "In 5p": {"electrons_per_atom": 2.8, "centre_eV": -1.93, "lower_mark_eV": -3.8, "upper_mark_eV": -0.8}}, "states_at_the_fermi_level_per_eV_per_atom": 0.69, "mean_states_per_eV_per_atom_in_ranges_from_the_fermi_level": {"−1.5 to 0 eV": 0.87, "−0.3 to 0 eV": 0.57, "0 to 0.3 eV": 0.72, "0 to 1.5 eV": 0.95}, "shares_at_the_fermi_level_percent": {"Sc 3d": 80, "Zr 4d": 7, "In 5p": 7, "the rest": 6}, "states_at_the_fermi_level_per_eV_per_atom_of_its_element": {"Sc 3d": 0.99, "Zr 4d": 0.45, "In 5s": 0.005, "In 5p": 0.14}}, "structure": {"cell": {"a": 8.717, "c": 6.265}, "sites": [["Sc", "4d", "1/3", "2/3", 0], ["Sc", "6g", 0.323, 0, 0.25], ["Zr", "2b", 0, 0, 0], ["In", "6g", 0.6588, 0, 0.25]], "relaxed_in": "r²SCAN", "starting_structure": "a calculated one from the Alexandria database"}, "ground_state": {"method": "r²SCAN", "program": "our DFT code", "energy_above_hull_meV_per_atom": 0, "magnetic_order": "ferrimagnetic"}, "notes_on_the_results": {"notes": ["Within 1.5 eV of the Fermi level the density of states, per eV and atom and averaged over about 0.1 eV, is highest (1.40) at −0.95 eV. It stays above half of that from −1.93 to −0.48 eV, which reaches beyond those 1.5 eV. Within 1.5 eV of the Fermi level it is lowest (0.47) at −0.30 eV."]}, "run_times": {"this_property": ["Our DFT code, r²SCAN single point with density of states (18 atoms, 150 k-points, 891-point k-mesh for the density of states, spin-polarised): 1.9 min on 16 vCPUs (AMD EPYC)."]}}